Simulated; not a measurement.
{"formula": "PdPt6B3", "space_group": "P1", "property": "Bader charges", "method": {"name": "r²SCAN, with Bader's analysis of the density", "program": "our DFT code", "known_error": "In our tests on over 100 crystals, our DFT code's and VASP's mean charges of an element differed by 0.01 e in the median, and by about 0.3 e at most, in perchlorates, where our DFT code's match a calculation with all the electrons."}, "notes": ["Sites are numbered by element in the order of the structure's list, and are given only where an element's atoms differ by 0.05 e or more.", "A Bader charge is not an oxidation state: in a salt it's usually smaller, and in an alloy it also counts how the atoms share the space.", "Our own script averages the atoms' charges, and gives any maximum of the density on a bond between two like atoms of a non-metal or metalloid to those atoms.", "Electrons between the atoms, as in an electride, count as an atom's unless the density has a maximum there.", "The values leave out spin–orbit coupling."], "values": {"mean_charges_e": {"Pd": 0.15, "Pt": -0.3, "B": 0.55}, "charges_of_unlike_sites_e": {"Pt1": -0.24, "Pt2": -0.28, "Pt3": -0.28, "Pt4": -0.3, "Pt5": -0.34, "Pt6": -0.35, "B1": 0.54, "B2": 0.52, "B3": 0.57}, "mean_basin_volumes_Å3": {"Pd": 15.6, "Pt": 17.2, "B": 5.8}}, "structure": {"cell": {"a": 5.497, "b": 5.531, "c": 5.692, "alpha": 66.34, "beta": 86.89, "gamma": 60.75}, "sites": [["Pd", "1a", 0, 0, 0], ["Pt", "1a", 0.024, 0.4153, 0.2048], ["Pt", "1a", 0.3149, 0.8055, 0.6121], ["Pt", "1a", 0.5091, 0.9255, 0.1542], ["Pt", "1a", 0.5218, 0.426, 0.1308], ["Pt", "1a", 0.5647, 0.1758, 0.6311], ["Pt", "1a", 0.9276, 0.5751, 0.6302], ["B", "1a", 0.3083, 0.3874, 0.8684], ["B", "1a", 0.6541, 0.724, 0.8835], ["B", "1a", 0.9392, 0.1989, 0.5875]], "relaxed_in": "r²SCAN", "starting_structure": "a calculated one from the Alexandria database"}, "ground_state": {"method": "r²SCAN", "program": "our DFT code", "energy_above_hull_meV_per_atom": 67, "magnetic_order": "none"}, "run_times": {"this_property": ["Our DFT code, r²SCAN single point with Bader charges (10 atoms, 648 k-points): 39 s on 16 vCPUs (AMD EPYC)."]}}